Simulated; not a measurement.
{"formula": "NaUI4Cl2", "space_group": "C2", "property": "magnetic ordering temperature, exchange couplings and magnons", "method": {"name": "r²SCAN+U (U = 1 eV on uranium) fit to collinear orders' energies, with a classical Monte Carlo", "program": "The DFT code and UppASD 6.0.2", "known_error": "Our tests had too few crystals with such spins to give its error."}, "notes": ["The couplings are from the energies of collinear orders, with the relaxed crystal held. 16 runs were made, in cells of up to 32 atoms. The k-meshes have 8 to 18 points.", "The Curie–Weiss temperature is much rougher than an ordering temperature, and can have the wrong sign where couplings compete.", "With the same couplings, quantum spins S would have mean-field and Curie–Weiss temperatures (S + 1)/S times as large as these classical ones.", "With a U the couplings and magnons may still be too strong. Classical spins order too low, which can hide that in the temperature.", "The remaining notes are on the crystal's structure and ground state.", "The ground state's moments on uranium are the spins alone, without the orbital moments that spin–orbit coupling brings. The real moments on uranium, and their order, may be quite different, or they may vanish.", "In our tests on UO₂, CeO₂ and CeF₃, the gap in r²SCAN+U was about 1 to 3 eV too narrow (against the measured gaps in Chen and Kaltsoyannis, J. Phys. Chem. C 126, 11426, 2022; Lukens et al., Chemical Science, 2023; and Itoh et al., Journal of Luminescence, 2009).", "With spin–orbit coupling a gap in r²SCAN+U is usually too narrow, so it needn't be nearer the real one than the gap without.", "r²SCAN+U can choose the wrong magnetic order, or give one to a crystal that really has none."], "structure": {"cell": {"a": 7.584, "b": 12.308, "c": 7.458, "beta": 112.79}, "sites": [["Na", "2a", 0, 0, 0], ["U", "2b", 0, 0.217, 0.5], ["I", "4c", 0.2353, 0.209, 0.268], ["I", "4c", 0.2495, 0.0464, 0.7497], ["Cl", "4c", 0.2162, 0.3611, 0.721]], "relaxed_in": "r²SCAN+U (U = 1 eV on uranium)", "starting_structure": "a calculated one, made by putting other elements into a structure from the Materials Project or the Crystallography Open Database and relaxing it with the learned potential PET-OMat"}, "values": {"neel_temperature_K": null}, "ground_state": {"method": "r²SCAN+U", "program": "dft", "energy_above_hull_meV_per_atom": 56, "magnetic_order": "antiferromagnetic"}, "notes_on_the_results": {"notes": ["Because of the f moments of U, none of the figures below is given as a value.", "They are fitted to E = −Σ J e·e over pairs of unit vectors, so a positive J favours parallel spins. There are 5 couplings, out to 9.3 Å, which take in those of longer bonds. The fit misses the energies by 0.02 meV per spin, where those energies span 2.0 meV per spin. So large a misfit could hide weak couplings that matter, so the results are rough. The spins are U 1.0 μB, as their shares of the net moment when all are parallel. Spin–orbit coupling is left out, and the functional describes the f moments of U badly, so what follows may be far from the truth.", "The chief couplings in meV, each with the first atom's number of such neighbours and how their spins lie: U–U −0.10 (4 at 7.23 Å, opposed), −0.16 (2 at 7.46 Å, opposed), −0.14 (2 at 7.58 Å, parallel), −0.62 (2 at 8.33 Å, opposed), −0.02 (4 at 9.27 Å, parallel).", "All of one atom's couplings add up to: U +1.62 meV. In such a sum each counts as positive where it favours this order. In the model, parallel spins lie 2.0 meV per spin above this order, with the structure held.", "In the model this order is stable against every small turn, so no spiral, canting or other order lies lower.", "In a classical Monte Carlo (UppASD) it orders at 3.4 K, against 6.3 K in mean field. The Curie–Weiss temperature is −9.2 K for these classical spins.", "Magnons, by UppASD's linear spin-wave theory without anisotropy: their band is 3.8 meV wide, and long waves travel at 4.0 km/s in the fastest direction and 0.76 in the slowest.", "The remaining notes are on the crystal's structure and ground state.", "The spins lie 7.2 Å or more apart and hardly couple, so they would be paramagnetic at all but the lowest temperatures."]}, "run_times": {"this_property": ["r²SCAN+U single point, 6 runs (16 atoms, spin-polarised): from 2.1 min to 4.5 min (both of those: 16 k-points) on 4 vCPUs (Intel Xeon), summing to 21 min.", "r²SCAN+U single point, 10 runs (spin-polarised): from 44 s (16 atoms, 18 k-points) to 2.9 min (32 atoms, 2×2×2 k-mesh) on 16 vCPUs, summing to 18 min.", "UppASD, classical Heisenberg Monte Carlo temperature scan with the model's ground state and spin waves (2 spins and 14 couplings per cell, supercells of some thousands of spins): 33 s on 16 vCPUs (AMD EPYC).", "Together these used 6.2 vCPU-hours."]}}